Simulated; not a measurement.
{"formula": "LiSr2AgO4", "space_group": "P4/mmm", "property": "effective masses", "method": {"name": "r²SCAN without spin–orbit coupling or phonons, as the bare bands' conductivity masses, averaged over each edge's carriers at 300 K", "program": "The DFT code and BoltzTraP2 26.3.1", "known_error": "We have no test on the edges of a gap that may lie between d levels, whose masses depend strongly on the functional."}, "notes": ["A carrier's mass is the harmonic mean over directions.", "The distance to the next band is the least at one k-point, among the states within 0.1 eV of the edge.", "The remaining notes are on the crystal's structure and ground state.", "In our tests on oxides and fluorides of Cu or Ag that is beyond divalent, the gap in r²SCAN was typically 45 to 65% narrower than HSE06's, which may itself be too wide."], "caution": "Some of these results are doubtful; see the notes after them.", "structure": {"cell": {"a": 5.711, "c": 3.395}, "sites": [["Li", "1a", 0, 0, 0], ["Ag", "1c", 0.5, 0.5, 0], ["Sr", "2e", 0, 0.5, 0.5], ["O", "4j", 0.2514, 0.2514, 0]], "relaxed_in": "r²SCAN", "starting_structure": "a calculated one, made by putting other elements into a structure from the Materials Project or the Crystallography Open Database and relaxing it with the learned potential PET-OMat"}, "values": {"electron_mass_mₑ": 1.1, "electron_masses_by_direction_mₑ": {"in the ab plane": 0.76, "along c": 5.5}, "electron_density_of_states_mass_mₑ": 1.4, "effective_density_of_conduction_states_at_300_K_per_cm3": 4.2e+19, "conduction_bottom_at": "M", "distance_to_the_next_conduction_band_eV": 4.22, "hole_mass_mₑ": 1.4, "hole_masses_by_direction_mₑ": {"in the ab plane": 1.1, "along c": 3.5}, "hole_density_of_states_mass_mₑ": 2.1, "effective_density_of_valence_states_at_300_K_per_cm3": 7.8e+19, "valence_top_at": "Z", "distance_to_the_next_valence_band_eV": 0.18}, "ground_state": {"method": "r²SCAN", "program": "dft", "energy_above_hull_meV_per_atom": 0, "magnetic_order": "none"}, "notes_on_the_results": {"notes": ["The gap of these bands, 1.07 eV, is well under HSE06's with spin–orbit coupling, 2.22, so their edges may be other states than the real ones, or have other shapes."]}, "run_times": {"this_property": ["r²SCAN single point with band energies, 3 runs (8 atoms, 80 k-points): from 8 s (bands at 201 k-points) to 14 s (bands at 60 k-points) on 4 vCPUs (Intel Xeon), summing to 32 s.", "r²SCAN single point with band energies, 2 runs (8 atoms, 80 k-points, bands at 320 k-points): 3 to 4 s each on 16 vCPUs (AMD EPYC).", "BoltzTraP2, band interpolation and Boltzmann transport (8 atoms, 4 bands, 423 irreducible k-points): 6 s on 4 vCPUs (Intel Xeon).", "Together these used 4.4 vCPU-minutes."]}}